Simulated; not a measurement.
{"formula": "Cs3SrGe2Cl9", "space_group": "P-3m1", "property": "relaxed structure and formation energy", "method": {"name": "r²SCAN+rVV10", "program": "dft"}, "notes": ["A learned potential took the relaxation's first steps, and DFT finished it. No distortion of lower symmetry was looked for, except any that an order of spins or orbitals brings, so the crystal may be unstable against one.", "The hull is built from a list of measured and predicted phases of these elements, in the same method. Most of those were relaxed by a learned potential and then loosely by DFT, which in a few left the potential's cell as it was.", "A label such as Cs1 counts that element's sites, in the structure's order.", "Our list of phases has no other structure of this formula, so none was compared.", "The gap of a halide in r²SCAN+rVV10 is typically 25 to 35% too narrow, by our tests."], "values": {"formation_energy_eV_per_atom": -1.931, "energy_above_hull_meV_per_atom": 39, "cohesive_energy_eV_per_atom": 3.55, "band_gap_eV": 2.76, "gap_is_direct": true, "least_direct_gap_eV": 2.76, "density_g_per_cm3": 3.39, "volume_Å3_per_atom": 31.01, "magnetic_order": "none", "dimensions_of_bonding": 3, "is_polar": false, "nearest_neighbours_Å": {"Ge–Cl": 2.61, "Sr–Cl": 2.81, "Cs–Cl": 3.74}, "neighbours": {"Cs1": "12 Cl (6 at 3.79 and 6 at 3.80 Å) [CsCl₁₂ cuboctahedron]", "Cs2": "12 Cl (3 at 3.74, 6 at 3.80 and 3 at 3.88 Å) [CsCl₁₂ cuboctahedron]", "Sr": "6 Cl at 2.81 Å [SrCl₆ octahedron]", "Ge": "6 Cl (3 at 2.61 and 3 at 2.64 Å) [GeCl₆ octahedron]", "Cl1": "2 Ge at 2.64 Å (180° apart) and 4 Cs (2 at 3.74 and 2 at 3.80 Å)", "Cl2": "1 Ge at 2.61 Å, 1 Sr at 2.81 Å and 4 Cs (1 at 3.79, 2 at 3.80 and 1 at 3.88 Å)"}, "lowest_mixture_of_other_formulas": [{"formula": "CsGeCl3", "space_group": "R3m", "share_of_atoms": 0.667, "formation_energy_eV_per_atom": -1.599, "structure_is_from": "the Materials Project"}, {"formula": "CsSr2Cl5", "space_group": "P2_1/c", "share_of_atoms": 0.267, "formation_energy_eV_per_atom": -2.806, "structure_is_by_analogy": true}, {"formula": "CsCl", "space_group": "Pm-3m", "share_of_atoms": 0.067, "formation_energy_eV_per_atom": -2.341, "structure_is_from": "the Materials Project"}], "energy_above_that_mixture_meV_per_atom": 39}, "structure": {"cell": {"a": 7.594, "c": 9.314}, "sites": [["Cs", "1a", 0, 0, 0], ["Cs", "2d", "1/3", "2/3", 0.3257], ["Sr", "1b", 0, 0, 0.5], ["Ge", "2d", "1/3", "2/3", 0.8425], ["Cl", "3e", 0.5, 0, 0], ["Cl", "6i", 0.1737, 0.8263, 0.6754]], "relaxed_in": "r²SCAN+rVV10", "before_relaxation": {"source": "a calculated one from the Alexandria database", "space_group": "P-3m1", "cell": {"a": 7.738, "c": 9.508}, "sites": [["Cs", "1a", 0, 0, 0], ["Cs", "2d", "1/3", "2/3", 0.3216], ["Sr", "1b", 0, 0, 0.5], ["Ge", "2d", "1/3", "2/3", 0.8411], ["Cl", "3e", 0.5, 0, 0], ["Cl", "6i", 0.1732, 0.8268, 0.6759]]}}, "notes_on_the_results": {"notes": ["Through its 6 Cl, Sr shares corners with 6 Ge. Through its 6 Cl, Ge shares corners with 3 Sr and 3 Ge (Ge–Cl–Ge 180°). That count leaves out Cs.", "The formation energy is relative to bcc Cs, fcc Sr (ferromagnetic in r²SCAN+rVV10, unlike the real metal; the moments lower that metal by about 8 meV per Sr atom), diamond Ge and Cl₂ molecules.", "No moments survive from a start with parallel spins.", "The band gap is direct, at Γ."], "on_the_method": {"known_error": "On compounds with a large volume per atom in our tests, it missed measured formation enthalpies by 0.06 eV per atom and volumes by 1.7% on average. Its competing phases and elements may have used any of our builds. Put on one zero, their energies agreed within 0.13 meV per atom in nine of ten, but about one magnetic run in fifty ended in another state."}}, "run_times": {"relaxation_and_ground_state": ["The learned potential PET-MAD, first guess at the structure, which DFT may not use (15 atoms): 10 s on 4 vCPUs (AMD EPYC).", "r²SCAN+rVV10 single point, 2 runs (15 atoms): 24 s (18 k-points, spin-polarised) and 24 s (100 k-points) on 4 vCPUs (Intel Xeon).", "r²SCAN+rVV10 relaxation (15 atoms, 18 k-points, 5 steps): 21 s on 4 vCPUs (Intel Xeon).", "r²SCAN+rVV10 single point with band energies (15 atoms, 18 k-points, bands at 24 k-points): 10 s on 16 vCPUs (Intel Xeon).", "r²SCAN+rVV10 single point with band energies (15 atoms, 18 k-points, bands at 3 k-points): 12 s on 4 vCPUs (Intel Xeon).", "Together these used 8.7 vCPU-minutes."]}}